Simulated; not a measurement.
{"formula": "SrNi6Ge4", "space_group": "P-6m2", "property": "optical response and colour of a metal", "method": {"name": "r²SCAN", "program": "dft", "known_error": "In our tests on 21 metals, its reflectance near 633 nm missed the measured one by 4 percentage points in the median, but by 19 to 28 in copper, TiN and AuAl₂, and in an earlier test by 38 in VN."}, "notes": ["The spectrum is that of independent particles, without local fields or spin–orbit coupling. The free electrons' damping isn't calculated, but taken as 0.1 eV. The transitions between bands are smeared by 0.1 eV, and their lifetimes, which would smooth peaks and dips, are left out.", "A reflectance is a flat surface's at normal incidence, and the colour is that of its mirror reflection in daylight. They and ε are means over polarisations. The film is free-standing and has that mean ε, and the sunlight is AM1.5G. The sphere is far smaller than the wavelength, and a value for a range is a mean over photon energy.", "The lowest plasmon is taken as the first energy at which ε₁ rises through zero with an ε₂ under 2, or under 5 if that zero is sharp. The strongest peak of energy loss can lie far higher. Over 8 eV ε₁ often grazes zero, so the plasmon can be many eV wide, and another zero could have counted. Its energy hasn't been tested against measurement."], "structure": {"cell": {"a": 6.803, "c": 3.821}, "sites": [["Sr", "1a", 0, 0, 0], ["Ni", "3j", 0.5372, 0.4628, 0], ["Ni", "3k", 0.209, 0.791, 0.5], ["Ge", "1c", "1/3", "2/3", 0], ["Ge", "3k", 0.8041, 0.1959, 0.5]], "relaxed_in": "r²SCAN", "starting_structure": "a calculated one from the Alexandria database"}, "values": {"unscreened_plasma_energy_of_free_electrons_eV": 3.07, "least_unscreened_plasma_energy_over_polarisations_eV": 2.61, "polarisation_of_plasmon_and_onset": "along c", "lowest_plasmon_eV": 16.55, "interband_onset_eV": null, "reflectance_percent": {"450 nm": 44, "550 nm": 53, "633 nm": 56, "650 nm": 56}, "permittivity_at_633_nm": {"ε1": -3.2, "ε2": 19}, "interband_ε2": {"0.5 eV": 80, "0.75 eV": 60, "1 eV": 29, "1.25 eV": 21, "1.5 eV": 21, "2 eV": 18, "3 eV": 11, "5 eV": 9.0}, "plasmonic_quality_−ε1/ε2_at_633_nm": 0.17, "colour_CIELAB": {"L*": 77, "a*": 2, "b*": 9, "C*": 9}, "sunlight_absorbed_by_an_opaque_piece_percent": 43, "daylight_through_a_10_nm_film_percent": 30, "width_of_hyperbolic_range_eV": 0.0, "absorption_of_a_small_sphere_in_water_um2_per_um3": {"400 to 700 nm": 19, "700 to 1350 nm": 6.2}, "mean_interband_ε2_from_800_to_2500_nm": 38}, "ground_state": {"method": "r²SCAN", "program": "dft", "energy_above_hull_meV_per_atom": 57, "magnetic_order": "none"}, "notes_on_the_results": {"notes": ["The free electrons' plasma energy is 3.07 eV (2.6 across c and 3.8 along c). The plasmon is given for light polarised along c, where the crystal conducts best. That polarisation's ε₁ first rises through zero at 1.70 eV, but with an ε₂ of 20 that is too damped to count as a plasmon. The lowest zero that is sharp, or has little loss, is the plasmon at 16.55 eV.", "For light polarised along c, the ε₂ of the transitions between bands is already over 1 at 0.3 eV, the lowest energy that is looked at, so no onset is given. A clear window, in which it stays under 1 just above the plasmon, is looked for only where the plasmon lies under 5 eV.", "The absorption of a small sphere of it in water has no strong, clear peak between 0.5 and 5 eV, but rises to 56 μm² per μm³ by 5 eV. The sphere's plasmon needs ε₁ near −3.5 and a small ε₂.", "From 2.46 eV to 2.69 eV, ε₁ is negative for one polarisation and positive for another, and that is the widest of several such stretches. But to count as hyperbolic it has to be larger in size than ε₂ in both, and no such range is 0.05 eV wide. Within that stretch it comes nearest at 2.52 eV, where ε is −0.44 + 12i across c and 0.47 + 12i along c."]}, "run_times": {"this_property": ["r²SCAN single point with independent-particle optics (11 atoms, 539 k-points, 172 bands, k·p interpolation between the k-points): 2.9 min on 4 vCPUs (AMD EPYC)."]}}